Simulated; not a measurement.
{"formula": "AlNbO4", "space_group": "C2/m", "property": "large polarons", "method": {"name": "r²SCAN, by Fröhlich's model and Feynman's solution of it, from the band masses, the Born charges and the vibrations at Γ", "program": "dft", "known_error": "In our tests on six simple semiconductors and halides, the electrons' coupling lay within 20% of the value that follows from measurements in five (listed by Devreese, arXiv:cond-mat/0004497) and was half of it in CuCl (whose measured phonon we took from memory), and holes, edges of d or f bands and compounds of Pb, Bi or Po weren't tested."}, "notes": ["Masses are in electron masses, at the polar phonons' energy from each band edge, and α is the Fröhlich coupling. The model leaves out short-range forces, which can trap a carrier whatever its α.", "Here k is in the reciprocal vectors of the cell that is given.", "The remaining notes are on the crystal's structure and ground state.", "A crystal with this formula and space group has been made, but this one began from another, predicted structure, and needn't have the same arrangement of atoms.", "In a wide-gap oxide of Ti, V, Nb, Ta, Mo or W, the gap in r²SCAN is typically 0 to 15% below the measured edge of absorption, by our tests."], "caution": "Some of these results are doubtful; see the notes after them.", "structure": {"cell": {"a": 11.828, "b": 3.769, "c": 6.611, "beta": 105.91}, "sites": [["Al", "4i", 0.0994, 0, 0.1814], ["Nb", "4i", 0.1905, 0, 0.7521], ["O", "4i", 0.0624, 0, 0.8778], ["O", "4i", 0.1291, 0, 0.4748], ["O", "4i", 0.2659, 0, 0.1721], ["O", "4i", 0.3651, 0, 0.8056]], "relaxed_in": "r²SCAN", "starting_structure": "a calculated one from the Materials Project"}, "values": {"electron_frohlich_coupling": 3.17, "electron_polaron_binding_meV": 302, "electron_polaron_mass_m_e": 4.8, "hole_frohlich_coupling": 5.37, "hole_polaron_binding_meV": null, "hole_polaron_mass_m_e": null, "mean_longitudinal_polar_phonon_meV": 91}, "ground_state": {"method": "r²SCAN", "program": "dft", "energy_above_hull_meV_per_atom": 51, "magnetic_order": "none"}, "notes_on_the_results": {"notes": ["ε∞ is 3.83 and ε₀ is 11.2, and 1/ε∞ − 1/ε₀, as a mean over directions, is 0.170. The longitudinal polar modes that screen most lie between 60 and 125 meV.", "Electrons, at the zone-boundary point k = (0, 0, 0.5): the conductivity mass is 1.8, and α uses ⟨√m⟩² = 2.3. Summed over the polar modes, α is 3.17, and with a mean phonon of 91 meV the length √(ħ/2mω) is 4.3 Å. The polaron is bound by 302 meV, and its mass is 4.8. With the band's anisotropy, the coupling is taken to add to the polaron's mass as α = 4.07 would in a round band. By direction and band, the masses run from about 1.1 to 15 or more, so one mass stands for them only roughly. So heavy a carrier, with so short a length, may really be a small polaron, which this model doesn't describe.", "Holes, at a point near k = (1, 0.17, −0.5): the conductivity mass is 5.8, and α uses ⟨√m⟩² = 6.5. Summed over the polar modes, α is 5.37, and with a mean phonon of 91 meV the length √(ħ/2mω) is 2.5 Å. The polaron is bound by 531 meV, and its mass is 31. With the band's anisotropy, the coupling is taken to add to the polaron's mass as α = 5.60 would in a round band. The polaron's binding and mass count as no value, and α is rough, since the length is too short for a model that treats the crystal as a continuum.", "The remaining notes are on the crystal's structure and ground state.", "The crystal lies 51 meV per atom above another structure of this formula, one from the Materials Project in space group C2/m too but with its atoms arranged differently."]}, "run_times": {"this_property": ["r²SCAN DFPT Γ-point phonons, permittivity and Born charges with their ground state (12 atoms, 72 k-points, further k-points of its own for the field's response): 18 s on 16 vCPUs (AMD EPYC).", "r²SCAN single point with band energies, 3 runs (12 atoms, 72 k-points): from 7 s (bands at 1 k-point) to 12 s (bands at 105 k-points) on 4 vCPUs (AMD EPYC), summing to 27 s.", "r²SCAN single point with band energies (12 atoms, 72 k-points, bands at 196 k-points): 7 s on 16 vCPUs (AMD EPYC).", "Together these used 8.5 vCPU-minutes."]}}